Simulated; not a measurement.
{"formula": "PbAcAg2F8", "space_group": "P-1", "property": "orbital make-up of the electronic states", "method": {"name": "r²SCAN, with Löwdin's projections of the states", "program": "our DFT code", "known_error": "In our tests on 61 crystals, our DFT code and VASP agreed within 0.05 eV on a centre and 1 point on a share nine times in ten, but another choice of orbitals often changes a share by 10 to 60% of itself, and typically moves a centre by 0.1 eV, or by 0.3 for an early metal's d and 0.7 for a metal's p."}, "notes": ["Our DFT code projects the states on free atoms' orbitals, made orthogonal by Löwdin's method, and our own script averages over energy, so counts and shares are approximate.", "A shell's centre is the mean energy of the middle 80% of its filled states, over all its element's atoms, and its marks are the means around their 10% and 90% points. Its count includes its share of the bonds, so a formally empty shell has one too.", "What a shell has below the lowest energy that is counted, as in the 2s bands of N, O and F, is left out, so its count can be short.", "Energies are from the Fermi level, and states are counted down to −12 eV, or −17 for Pb 6s. A shell may have gaps between its marks, so its centre is a mean and needn't be a level. Weight in a distant band can pull a mark far out, and the centre too.", "Densities of states are of both spins, and are converged to about 5%, except beside narrow peaks and in dips. Those at the Fermi level are averaged over about 0.1 eV, so beside a steep edge they take in its tail.", "The rest of the states lies in shells that aren't named, such as most elements' outer s, or in no orbital, as between the atoms. Most metals' empty p shells aren't projected on, so their neighbours' counts and shares take in part of that weight.", "The d shell of Ac is wide enough to take in part of the neighbours' states, so its weight in the filled states and at the Fermi level can be too high.", "The f shell of Ac is empty in the free atom, so its count is mixed in from other states, and its weight in the filled states and at the Fermi level depends much on the projection.", "These states are calculated without spin–orbit coupling, which would split Pb 6p.", "The remaining notes are on the crystal's structure and ground state.", "Without a U, r²SCAN can turn an insulating oxide or halide with moments into a metal.", "r²SCAN can give a metal moments that are too large, or that the real one lacks, and can choose the wrong order."], "caution": "The crystal's structure or ground state is in some doubt; see the notes after the results.", "structure": {"cell": {"a": 4.21, "b": 5.677, "c": 8.345, "alpha": 84.69, "beta": 89.88, "gamma": 84.81}, "sites": [["Ag", "2i", 0.4815, 0.4883, 0.2302], ["Pb", "1a", 0, 0, 0], ["Ac", "1b", 0, 0, 0.5], ["F", "2i", 0.0505, 0.749, 0.7645], ["F", "2i", 0.059, 0.747, 0.2734], ["F", "2i", 0.4614, 0.2541, 0.9798], ["F", "2i", 0.4655, 0.2444, 0.4645]], "relaxed_in": "r²SCAN", "starting_structure": "a calculated one from the Alexandria database"}, "values": {"filled_shells": {"Ag 4d": {"electrons_per_atom": 9.6, "centre_eV": -1.99, "lower_mark_eV": -4.4, "upper_mark_eV": -0.9}, "Pb 6s": {"electrons_per_atom": 1.9, "centre_eV": -5.12, "lower_mark_eV": -7.2, "upper_mark_eV": -0.9}, "Pb 6p": {"electrons_per_atom": 0.6, "centre_eV": -4.22, "lower_mark_eV": -5.0, "upper_mark_eV": -2.4}, "Ac 6d": {"electrons_per_atom": 0.8, "centre_eV": -4.49, "lower_mark_eV": -5.2, "upper_mark_eV": -2.8}, "Ac 5f": {"electrons_per_atom": 0.4, "centre_eV": -3.97, "lower_mark_eV": -5.2, "upper_mark_eV": -2.5}, "F 2p": {"electrons_per_atom": 5.6, "centre_eV": -3.72, "lower_mark_eV": -4.9, "upper_mark_eV": -2.0}}, "states_at_the_fermi_level_per_eV_per_atom": 0.7, "mean_states_per_eV_per_atom_in_ranges_from_the_fermi_level": {"−1.5 to 0 eV": 0.55, "−0.3 to 0 eV": 0.28, "0 to 0.3 eV": 0.27, "0 to 1.5 eV": 0.054}, "shares_at_the_fermi_level_percent": {"Ag 4d": 66, "F 2p": 30, "Pb 6s": 1, "Ac 6d": 1, "the rest": 2}, "states_at_the_fermi_level_per_eV_per_atom_of_its_element": {"Ag 4d": 2.78, "Pb 6s": 0.058, "Pb 6p": 0.031, "Ac 6d": 0.044, "Ac 5f": 0.018, "F 2p": 0.32}}, "ground_state": {"method": "r²SCAN", "program": "our DFT code", "energy_above_hull_meV_per_atom": 74, "magnetic_order": "ferromagnetic", "kind_of_order_is_decided_in_this_method": false}, "notes_on_the_results": {"notes": ["Within 1.5 eV of the Fermi level the density of states, per eV and atom and averaged over about 0.1 eV, is highest (1.12) at the lower end of that range. Within 1.5 eV of the Fermi level it is lowest (0.000) at the upper end of that range.", "The remaining notes are on the crystal's structure and ground state.", "The magnetic order is undecided, since the lowest states are too close to rank with confidence.", "The ground state's Fermi level lies about 0.2 eV above a gap of about 0.4 eV, with 1 electron between them for every 12 atoms, and about 0.1 eV below a gap of about 3.6 eV, with 1 hole between them for every 12 atoms."]}, "run_times": {"this_property": ["Our DFT code, r²SCAN single point with density of states (12 atoms, 315 k-points, 1,536-point k-mesh for the density of states, spin-polarised): 3.2 min on 16 vCPUs (Intel Xeon)."]}}